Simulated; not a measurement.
{"formula": "La3NiGeS7", "space_group": "P1", "property": "band gap and magnetic moments under pressure", "method": {"name": "r²SCAN, from cells of slightly less and more volume with the shape and atoms relaxed, at 0 K", "program": "dft", "known_error": "In our tests of r²SCAN on nine mostly stiff crystals without moments, the gap's dE/d ln V was on average 1.0 eV from the measured one and its dE/dP 7 meV per GPa, though a soft crystal's error per GPa can be many times that, and those tests say nothing of a magnet's slopes."}, "notes": ["The remaining notes are on the crystal's structure and ground state.", "r²SCAN can choose the wrong magnetic order, or give one to a crystal that really has none."], "caution": "Some of these results are doubtful; see the notes after them.", "structure": {"cell": {"a": 5.9, "b": 10.365, "c": 10.368, "alpha": 60.11, "beta": 89.91, "gamma": 89.92}, "sites": [["La", "1a", 0, 0, 0], ["La", "1a", 0, 0.8979, 0.5207], ["La", "1a", 0.4937, 0.5381, 0.747], ["La", "1a", 0.4951, 0.6458, 0.2336], ["La", "1a", 0.4977, 0.1291, 0.6435], ["La", "1a", 0.9994, 0.4174, 0.1039], ["Ni", "1a", 0.5653, 0.7673, 0.8746], ["Ni", "1a", 0.9905, 0.7728, 0.8752], ["Ge", "1a", 0.418, 0.1056, 0.2084], ["Ge", "1a", 0.9111, 0.4384, 0.5416], ["S", "1a", 0.0112, 0.6132, 0.7884], ["S", "1a", 0.0123, 0.6848, 0.1215], ["S", "1a", 0.013, 0.0182, 0.7149], ["S", "1a", 0.2683, 0.1864, 0.3525], ["S", "1a", 0.2702, 0.2492, 0.983], ["S", "1a", 0.2702, 0.8805, 0.2886], ["S", "1a", 0.2816, 0.4382, 0.5412], ["S", "1a", 0.5161, 0.9271, 0.9594], ["S", "1a", 0.517, 0.525, 0.0356], ["S", "1a", 0.5183, 0.8604, 0.6295], ["S", "1a", 0.7645, 0.358, 0.3971], ["S", "1a", 0.7642, 0.6637, 0.4616], ["S", "1a", 0.7652, 0.2937, 0.767], ["S", "1a", 0.7876, 0.1048, 0.2079]], "relaxed_in": "r²SCAN", "starting_structure": "a guess, made by putting other elements into another crystal's structure, and relaxing or resizing it with learned potentials"}, "values": {"gap_slope_with_pressure_meV_per_GPa": -13.6, "gap_slope_with_log_volume_eV": 0.87, "least_direct_gap_slope_with_log_volume_eV": 0.67, "log_moment_slope_with_log_volume": 0.37, "hydrostatic_bulk_modulus_GPa": 64.0}, "ground_state": {"method": "r²SCAN", "program": "dft", "energy_above_hull_meV_per_atom": 15, "band_gap_eV": 0.32, "magnetic_order": "antiferromagnetic"}, "notes_on_the_results": {"notes": ["With 1% less and more volume (steps of 0.01 in ln V), and the shape and atoms relaxed, in the same magnetic order, the pressure changes by +0.66 and −0.63 GPa, which is a bulk modulus of 64.0 GPa. Each 1% of volume changes a by 0.39%, b by 0.30% and c by 0.30%, and the angles too.", "The r²SCAN gap changes by −8 meV when squeezed and by +9 meV when stretched, so dE/d ln V is 0.87 eV and dE/dP is −13.6 meV per GPa.", "The least direct gap changes by −7 meV when squeezed and by +7 meV when stretched, so its dE/d ln V is 0.67 eV and its dE/dP is −10.5 meV per GPa.", "The integral of the spin density's size, which is 0.10 μB per atom, changes by −0.38% when squeezed and by +0.35% when stretched, so d ln m/d ln V is 0.37.", "A slope of under 1 eV in the volume is within the method's error, so even its sign is unsure.", "The remaining notes are on the crystal's structure and ground state.", "The crystal's relaxation began in space group P6_3 with 24 atoms in the primitive cell, and didn't keep that symmetry.", "Without a U, the gap in r²SCAN of a compound with moments on an open d shell can be several times too narrow."]}, "run_times": {"this_property": ["r²SCAN relaxation in a fixed cell, 11 runs (48 atoms, 48 k-points, spin-polarised): from 6.2 min (5 steps) to 39 min (17 steps) on 16 vCPUs, summing to 3.4 h.", "r²SCAN single point with band energies, 3 runs (48 atoms, 48 k-points, bands at 70 k-points, spin-polarised): 5.0 to 5.9 min each on 16 vCPUs (AMD EPYC), summing to 16 min.", "Together these used 59 vCPU-hours."]}}